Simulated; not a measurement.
{"formula": "AgFeGe2O6", "space_group": "C2/c", "property": "orbital make-up of the electronic states", "method": {"name": "r²SCAN+U (U = 2.5 eV on Fe), with Löwdin's projections of the states", "program": "our DFT code", "known_error": "In our tests on eleven compounds of Cr to Ni, VASP's U, which acts on other orbitals than our DFT code's, gave the d states 1 to 9 points more of the valence edge, in one made the lowest empty state another band's, and moved the d states' centre up by up to 0.4 eV and the anion's p down by up to 0.6 in the five where those were compared, while another choice of orbitals often changes a share by 10 to 60% of itself."}, "notes": ["Our DFT code projects the states on free atoms' orbitals, made orthogonal by Löwdin's method, and our own script averages over energy, so counts and shares are approximate.", "A shell's centre is the mean energy of the middle 80% of its filled states, over all its element's atoms, and its marks are the means around their 10% and 90% points. Its count includes its share of the bonds, so a formally empty shell has one too.", "What a shell has below the lowest energy that is counted, as in the 2s bands of N, O and F, is left out, so its count can be short.", "Energies are from the valence-band top, and states are counted down to −12 eV, or −17 for Ge 4s. A shell may have gaps between its marks, so its centre is a mean and needn't be a level. Weight in a distant band can pull a mark far out, and the centre too.", "The U lowers the filled states of the shell that it acts on and raises the empty ones, so these figures depend on its size.", "The shares of the highest filled and the lowest empty state are means over any states that are degenerate with them. Those within 0.3 eV can differ, since a flatter band nearby can outweigh that state.", "The rest of the states lies in shells that aren't named, such as most elements' outer s, or in no orbital, as between the atoms. Most metals' empty p shells aren't projected on, so their neighbours' counts and shares take in part of that weight.", "The remaining notes are on the crystal's structure and ground state.", "In our tests on oxides, the gap in r²SCAN with a U missed measured ones by 0.5 eV on average, and was about as often too wide as too narrow.", "r²SCAN+U can choose the wrong magnetic order, or give one to a crystal that really has none."], "values": {"filled_shells": {"Ag 4d": {"electrons_per_atom": 9.9, "centre_eV": -0.98, "lower_mark_eV": -2.9, "upper_mark_eV": -0.1}, "Fe 3d": {"electrons_per_atom": 5.6, "centre_eV": -6.24, "lower_mark_eV": -7.6, "upper_mark_eV": -2.4}, "Ge 4s": {"electrons_per_atom": 0.5, "centre_eV": -8.27, "lower_mark_eV": -9.5, "upper_mark_eV": -5.3}, "Ge 4p": {"electrons_per_atom": 1.0, "centre_eV": -5.1, "lower_mark_eV": -7.2, "upper_mark_eV": -2.5}, "O 2p": {"electrons_per_atom": 5.1, "centre_eV": -3.41, "lower_mark_eV": -6.8, "upper_mark_eV": -1.1}}, "shares_within_0.3_eV_of_the_valence_band_top_percent": {"Ag 4d": 63, "O 2p": 34, "Fe 3d": 1, "Ge 4p": 1, "the rest": 1}, "shares_within_0.3_eV_of_the_conduction_band_bottom_percent": {"Fe 3d": 89, "O 2p": 7, "Ge 4s": 1, "Ge 4p": 1, "the rest": 2}, "shares_of_the_highest_filled_state_percent": {"Ag 4d": 61, "O 2p": 38, "the rest": 1}, "shares_of_the_lowest_empty_state_percent": {"Fe 3d": 80, "O 2p": 6, "Ge 4s": 4, "Ge 4p": 1, "the rest": 9}}, "structure": {"cell": {"a": 10.088, "b": 9.043, "c": 5.552, "beta": 107.34}, "sites": [["Ag", "4e", 0, 0.2027, 0.25], ["Fe", "4e", 0, 0.5998, 0.25], ["Ge", "8f", 0.214, 0.0931, 0.7789], ["O", "8f", 0.1047, 0.426, 0.1277], ["O", "8f", 0.1412, -0.0003, 0.9874], ["O", "8f", 0.1482, 0.2703, 0.7232]], "relaxed_in": "r²SCAN+U (U = 2.5 eV on Fe)", "starting_structure": "a calculated one from the Open Quantum Materials Database"}, "ground_state": {"method": "r²SCAN+U", "program": "our DFT code", "energy_above_hull_meV_per_atom": 28, "magnetic_order": "antiferromagnetic"}, "run_times": {"this_property": ["Our DFT code, r²SCAN+U single point with density of states (40 atoms, 45 k-points, 396-point k-mesh for the density of states, spin-polarised): 5.1 min on 16 vCPUs (AMD EPYC)."]}}